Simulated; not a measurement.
{"what": "the F 1s, Ti 2p and O 1s XPS lines at a defect", "defect": "F in place of N", "place": "in the electrode's outer plane at interface 1", "stack": "monoclinic ZrO₂(010) between TiN(001) electrodes with 5.5 more O per nm²", "series": ["XPS lines: The electrode's outermost N site at interface 1, in a stack of monoclinic ZrO₂(010) between TiN(001) electrodes with 5.5 more O per nm², by what takes it"], "model": "The clean cell has 300 atoms and an area of 108 Å², with sides of 10.7 and 10.8 Å. It repeats the electrode and the oxide with no vacuum, so it's a shorted capacitor with two interfaces, whose outer planes of metal are 22.0 Å apart. The electrode is 5 atomic planes of rock-salt TiN(001). It's strained by +3.3% and −2.3% in the plane, to fit the oxide, which has r²SCAN's lattice. The oxide has 6 O atoms beyond its formula for each interface. From interface 1 to 2, its planes of 8 cations have 14, 16, 16, 16, 16, 16, 16 and 14 O atoms before, between and after them. The learned potential PET-MAD annealed its faces from 2200 K, with springs that kept the electrode whole and the layers from mixing. r²SCAN took the lowest of 3 such stacks, tried 14 local disturbances on it (none of the last round lowered it by over 0.06 eV), and relaxed its atoms and period. It is one model, and a real interface has many structures.", "method": "XPS binding energies by ΔSCF in VASP 6.6.1, with plane waves to 420 eV and PAW potentials, in the meta-GGA r²SCAN, the meta-GGA LAK and the GGA PBEsol, each self-consistent. A binding energy is the total energy with one core electron taken from one atom, less the ground state's, with the atoms held. The valence electrons relax about the hole. The hole is spherical and has no spin, and the other core electrons are frozen, so there are no multiplets, spin–orbit splittings, satellites or widths. The structures were relaxed beforehand in our DFT code's r²SCAN. The runs have the one k-point (¼, ¼, 0), 0.2 eV of Gaussian smearing and no spin. The electron goes to the Fermi level, so the cell stays neutral. The hole's periodic images are removed by this study's own model of a Gaussian charge between grounded plates, with the oxide's calculated optical permittivity. The metal's electrons screen the hole, partly on its own atom, whose gain is counted in the bands within about 1 eV of the Fermi level. Holes are made only in the metal and within about 5.5 Å of it, since in so small a cell a further one and its images can pull the oxide's conduction band down to the Fermi level. The defect has the lowest form that a search found near its site, from starts that were built by rule or proposed by learned potentials. It's named as it was built, and its bonds show what it became. Only a few of the added and near atoms have a hole. Most near ones were picked for a bond to an added atom or for the largest change of their potential in our DFT code, so they aren't typical. The Fermi level sets its charge. Its own images are removed by that model too, with the static permittivity and a charge that is fitted to the far atoms' levels. The PAW files are F, N, O, Ti_sv and Zr_sv. Where mixing didn't settle, a run went on by direct minimisation, and any error from FEXCP is that first try's.", "known_errors": "Against measurements, this study's HSE06 values (r²SCAN's at metals) were off on average by 0.32 eV (28.4%) in 55 shifts of atoms at interfaces or defects (with the right sign in 50 of the 51 of 0.3 eV or more), 0.33 eV (12.1%) in 16 shifts between layers (with the right sign in 16 of the 16 of 0.3 eV or more) and 0.42 eV (42% of a typical shift of 1 eV) in 38 lines counted from another element's or from a metal's Fermi level. Our marks are 25% with nine right signs in ten for each of the first two groups, and 0.5 eV for the third. By those, the first misses. Without GeO₂'s values, whose miss led us to change Ge's PAW file, the first group was 0.29 eV (26.6%) off, and the first misses. 49 more measured values have no calculated one. A measured peak's assignment to a bonding is itself often inferred, and some were measured on another shell, as Ga's and Ge's 3d. Of the shifts in the first two groups, O's 12 were 0.50 eV (32.1%) off. As a test of the frozen core, HSE06's shifts between gas molecules were set against all-electron ΔSCF in PySCF: F 1s was, on average over 9 shifts, 0.05 eV (3%) off, mostly too large; Ti 2p was, in one shift, 0.29 eV (7%) too large; O 1s was, on average over 15 shifts, 0.02 eV (1%) off. The oxide's binding energies include this model's interface dipole, and are probably too high: against 18 measurements, such stacks' barriers for electrons in our DFT code's HSE06 were 0.8 eV off on average (25%) with oxidised interfaces and 1.3 eV (42%) with stoichiometric ones, mostly too low. In r²SCAN, in two stacks on Ru, a 4 × 4 mesh of k-points lowered the metal's line by 0.12 to 0.13 eV, which can be most of a metal atom's shift, and six of the oxide's by up to 0.06 eV (6% of a shift of 1 eV). In four stacks, twice the area moved eight of the oxide's lines by −0.07 to +0.12 eV. It raised most those whose hole draws part of an electron into the oxide, as happens where the barrier is low. ", "conventions": "A shift is positive where the binding energy is higher, and counts from a layer's mean line in the clean stack: Ti 2p from that of the electrode and O 1s from that of the monoclinic ZrO₂(010). A mean line is that of the layer's regular inner atoms, with their mean initial state and the mean screening of up to three of them. In the oxide they are those 3 to 5.5 Å from the metal, which screens them more than it would a thick film, and so unevenly that this zero is uncertain by a few tenths of an eV. A shift's initial-state part is that of the core's Kohn–Sham level in the ground state, and its final-state part is the rest, which comes from how the hole is screened. Each binding energy is calculated as a difference from the same line in a gas, and put on an absolute scale by the measured F 1s at 694.23 eV in HF (as given in Huang, J. Chem. Theory Comput., 20, 7990, 2024), Ti 2p₃/₂ at 465.4 eV in TiCl₄ (as given in Kahk, Faraday Discuss., 236, 364, 2022) and O 1s at 539.9 eV in H₂O (as given in Huang, J. Chem. Theory Comput., 20, 7990, 2024). A shift uses no measured value. Bader charges are our DFT code's, in r²SCAN, without the hole. Atoms keep their numbers in the clean stack. A depth counts from the plane that divides two layers, which an interface's own atoms can lie on either side of. Added atoms follow the last. A change is an atom's binding energy with the defect, less its own in the clean stack. Places in Å count from the defect's centre, with z across the layers.", "mean_lines_of_the_clean_stack": [{"line": "Ti 2p", "layer": "electrode", "inner_atoms": 12, "of_which_a_hole_counts_in_the_mean": 1, "shift_eV": "the zero", "Ti 2p₃/₂ binding energy from the Fermi level, eV": {"r²SCAN": 455.04, "LAK": 454.92, "PBEsol": 455.49}, "standard_deviation_of_their_initial_state_shifts_in_PBEsol_eV": 0.02}, {"line": "O 1s", "layer": "monoclinic ZrO₂(010)", "inner_atoms": 32, "of_which_a_hole_counts_in_the_mean": 3, "shift_eV": "the zero", "O 1s binding energy from the Fermi level, eV": {"r²SCAN": 530.52, "LAK": 530.48, "PBEsol": 530.59}, "standard_deviation_of_their_initial_state_shifts_in_PBEsol_eV": 0.24, "part of the line that is screening by the other layers, in the continuum model, eV": -0.26}], "the_same_atoms_in_the_clean_stack": [{"atom": "Ti112", "place": "in the electrode's outer plane at interface 1", "bonds_angstrom": {"O290": 1.822, "N101": 2.055, "N100": 2.155, "N108": 2.16, "N107": 2.178, "N80": 2.266}, "bader_charge": 2.05, "Ti 2p shift, eV": {"r²SCAN": 0.91, "LAK": 0.95, "PBEsol": 0.78}, "parts_of_PBEsol's_shift_eV": {"initial_state": 0.49, "final_state": 0.29}, "Ti 2p₃/₂ binding energy from the Fermi level, eV": {"r²SCAN": 455.95, "LAK": 455.86, "PBEsol": 456.27}}, {"atom": "O292", "place": "2.1 Å into the monoclinic ZrO₂(010) from the electrode's outer plane at interface 1", "bonds_angstrom": {"Ti103": 1.897, "Zr131": 2.031, "Zr133": 2.301}, "bond_angles_degrees": [101, 109, 148], "bader_charge": -1.22, "O 1s shift, eV": {"r²SCAN": -0.53, "LAK": -0.52, "PBEsol": -0.49}, "parts_of_PBEsol's_shift_eV": {"initial_state": -0.07, "final_state": -0.42}, "O 1s binding energy from the Fermi level, eV": {"r²SCAN": 529.99, "LAK": 529.96, "PBEsol": 530.11}, "its_gain_of_electrons_with_the_hole_in_r²SCAN": 0.0}], "with_the_defect": [{"place": "in the electrode's outer plane at interface 1", "new_bonds_angstrom": {"Ti85–F301": 2.18, "Ti103–F301": 2.41, "Ti104–F301": 2.38, "Ti111–F301": 2.33, "Ti112–F301": 2.36}, "atoms_with_a_hole": [{"atom": "F301", "which": "added", "place": "in the electrode's outer plane at interface 1", "bonds_angstrom": {"Ti85": 2.183, "Ti111": 2.327, "Ti112": 2.362, "Ti104": 2.378, "Ti103": 2.408}, "bader_charge": -0.86, "F 1s binding energy from the Fermi level, eV": {"r²SCAN": 685.76, "LAK": 685.96, "PBEsol": 685.53}}, {"atom": "Ti112", "which": "bonded to the added F", "place": "in the electrode's outer plane at interface 1", "bonds_angstrom": {"O290": 1.829, "N108": 1.947, "N101": 2.047, "N107": 2.151, "N80": 2.233, "F301": 2.362}, "bader_charge": 2.04, "Ti 2p shift, eV": {"r²SCAN": 0.68, "LAK": 0.71, "PBEsol": 0.55}, "parts_of_PBEsol's_shift_eV": {"initial_state": 0.28, "final_state": 0.27}, "Ti 2p₃/₂ binding energy from the Fermi level, eV": {"r²SCAN": 455.72, "LAK": 455.63, "PBEsol": 456.04}, "change_eV": {"r²SCAN": -0.23, "LAK": -0.24, "PBEsol": -0.23}, "parts_of_PBEsol's_change_eV": {"initial_state": -0.21, "final_state": -0.02}}, {"atom": "O292", "which": "2.8 Å from the defect's centre", "place": "2.0 Å into the monoclinic ZrO₂(010) from the electrode's outer plane at interface 1", "bonds_angstrom": {"Ti103": 1.954, "Zr131": 1.987, "Zr133": 2.486}, "bond_angles_degrees": [99, 104, 152], "bader_charge": -1.22, "O 1s shift, eV": {"r²SCAN": -0.87, "LAK": -0.84, "PBEsol": -0.8}, "parts_of_PBEsol's_shift_eV": {"initial_state": -0.32, "final_state": -0.48}, "O 1s binding energy from the Fermi level, eV": {"r²SCAN": 529.65, "LAK": 529.64, "PBEsol": 529.79}, "its_gain_of_electrons_with_the_hole_in_r²SCAN": 0.0, "change_eV": {"r²SCAN": -0.33, "LAK": -0.32, "PBEsol": -0.31}, "parts_of_PBEsol's_change_eV": {"initial_state": -0.25, "final_state": -0.06}}], "near_atoms_angstrom": {"F301": [0.0, 0.0, 0.0], "Ti85": [-0.03, 0.04, -2.18], "Ti111": [2.26, -0.52, 0.16], "Ti112": [-0.39, -2.32, 0.2], "Ti104": [-2.29, 0.56, 0.32], "Ti103": [0.32, 2.33, 0.51], "O292": [0.97, 1.48, 2.15], "O121": [-1.75, 0.87, 2.02], "N79": [2.05, -0.43, -1.99], "N99": [2.35, 1.68, -0.04], "N101": [-2.33, -1.71, -0.07], "N74": [-2.08, 0.45, -1.98], "N73": [0.29, 2.11, -2.0], "N80": [-0.32, -2.11, -2.02], "O290": [-0.37, -2.19, 2.02], "N107": [1.73, -2.57, -0.03], "N97": [-1.83, 2.55, -0.05]}, "PBEsol's initial-state changes of the near atoms' lines, with no hole, eV": {"Ti85 2p": -0.09, "Ti111 2p": -0.1, "Ti112 2p": -0.21, "Ti104 2p": -0.21, "Ti103 2p": 0.0, "O292 1s": -0.25, "O121 1s": -0.06, "N79 1s": 0.04, "N99 1s": -0.11, "N101 1s": -0.1, "N74 1s": 0.04, "N73 1s": 0.12, "N80 1s": 0.06, "O290 1s": -0.06, "N107 1s": -0.06, "N97 1s": 0.09}}], "agreement_of_the_functionals_on_the_changes": {"margin": 0.1, "all methods": {"on_each_atom's_sign": {"agree": 2, "disagree": 0}, "on_each_pair's_order": {"agree": 0, "disagree": 0, "too_close_to_tell": 1}}, "LAK against r²SCAN": {"on_each_atom's_sign": {"agree": 2, "disagree": 0}, "on_each_pair's_order": {"agree": 0, "disagree": 0, "too_close_to_tell": 1}, "mean_difference": 0.0, "mean_absolute_difference_as_percent_of_the_mean_size": 3.6, "mean_absolute_difference_in_changes_between_atoms_as_percent_of_their_mean_size": null}, "PBEsol against r²SCAN": {"on_each_atom's_sign": {"agree": 2, "disagree": 0}, "on_each_pair's_order": {"agree": 0, "disagree": 0, "too_close_to_tell": 1}, "mean_difference": 0.01, "mean_absolute_difference_as_percent_of_the_mean_size": 3.6, "mean_absolute_difference_in_changes_between_atoms_as_percent_of_their_mean_size": null}}, "median minutes for one hole on 32 CPUs, with each functional starting from the last one's orbitals": {"PBEsol": 15.7, "r²SCAN": 10.1, "LAK": 9.1}, "run_times": ["single points of the ground state in VASP, in PBEsol, then r²SCAN, then LAK, 2 runs (300 atoms): 2,150 to 3,613 s each on 32 vCPUs (AMD EPYC).", "single points with a core hole in VASP, in PBEsol, then r²SCAN, then LAK, 9 runs (300 atoms): 1,545 to 2,770 s each on 32 vCPUs (AMD EPYC)."]}